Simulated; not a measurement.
{"formula": "BaSc2Si3O10", "space_group": "P2_1/m", "property": "point defect", "of": {"defect": "O vacancy", "site": ["O", "4f", 0.4587, 0.1424, 0.1686]}, "method": {"name": "DD-RSH-CAM supercell at one k-point, with the atoms held where r²SCAN left them after a search in PBEsol, and corrected for its size", "program": "VASP 6.6.1, with our DFT code for the band gap and the permittivities, and pydefect 0.10.1 for the correction", "known_error": "Seven anion vacancies' levels were 0.2 eV from measured ones on average."}, "notes": ["Charges from +2 to 0 were calculated, in a supercell of 96 atoms whose images lie 9.6 Å apart. There, at one mean-value k-point, away from Γ, VASP relaxed ten defect structures with PBEsol, and then, with r²SCAN, the best at each charge that the defect held. A relaxation stops, often at its first step in the second functional, once it is predicted to gain under 4 meV more in the first or 8 meV in the second, and that gain is counted. One that runs out of steps may have up to 50 meV left. The size correction (after Kumagai and Oba) uses a static permittivity of 9.6 to 10.5 by axis. Of three sites it is on the one that is lowest at a charge of +2, by 0.92 and 1.18 eV in PBEsol. Its other charges were started only there, and on another site its levels may differ. Of the six sites that O has, only three were calculated.", "In our tests on nine oxides of Zn, Cd or main-group metals, DD-RSH-CAM's gap was always wider than the measured one, by 0.7 eV on average. So this gap may be too wide, and levels may lie nearer one edge or both than is given.", "The remaining notes are on the crystal's structure and ground state.", "The gap in r²SCAN is typically 20 to 30% too narrow, by our tests."], "caution": "Some of these results are doubtful; see the notes after them.", "values": {"host_band_gap_eV": 8.78, "stable_charges": [2, 0], "further_charges_may_be_stable": true, "transition_levels": [{"charges": "+2/0", "above_valence_band_eV": 5.22, "below_conduction_band_eV": 3.55}]}, "structure": {"cell": {"a": 5.281, "b": 11.948, "c": 6.602, "beta": 107.19}, "sites": [["Ba", "2e", 0.2396, 0.25, 0.4758], ["Sc", "4f", 0.1518, 0.6018, 0.1777], ["Si", "2e", 0.427, 0.25, 0.0121], ["Si", "4f", 0.3028, 0.5537, 0.7104], ["O", "2e", 0.1238, 0.25, 0.8614], ["O", "2e", 0.6539, 0.25, 0.8928], ["O", "4f", 0.102, 0.5424, 0.8577], ["O", "4f", 0.1482, 0.6116, 0.4865], ["O", "4f", 0.4566, 0.0608, 0.6989], ["O", "4f", 0.4587, 0.1424, 0.1686]], "relaxed_in": "r²SCAN", "starting_structure": "a measured one from the Crystallography Open Database"}, "ground_state": {"method": "r²SCAN", "program": "our DFT code", "energy_above_hull_meV_per_atom": 0, "magnetic_order": "none"}, "notes_on_the_results": {"notes": ["VASP then ran DD-RSH-CAM on three of the defect's structures and on the perfect cell, with the atoms held. Those are the states that were stable in r²SCAN or might become so, and the hybrid hasn't tested any other charge. The valence-band top is the perfect cell's highest level, moved by r²SCAN's step from its k-point to the true top, and the gap of 8.8 eV is DD-RSH-CAM's by our DFT code. DD-RSH-CAM's share of exact exchange falls from 100% at short range to 31% at long range, which is the inverse of the crystal's electronic permittivity, and is half way between at 0.3 Å.", "As the Fermi level rises through the gap, the defect's charge goes from +2 to 0. (+2/0) lies 5.22 eV above the valence-band top and 3.55 eV below the conduction-band bottom. It takes more than one electron at once (negative U), and there the charge +1 lies 2.03 eV higher. No negative state was found to be stable in the gap.", "Counting from the valence-band top, the study from r²SCAN's energies, in HSE06's gap of 6.8 eV, has (+2/0) at 3.71 eV. That puts (+2/0) 3.13 eV below HSE06's conduction-band bottom.", "At a charge of +2, its 2 nearest Si (at first 1.63 to 1.66 Å away) move about 0.85 Å outwards. At a charge of 0, its 2 nearest Si (at first 1.63 to 1.66 Å away) move about 0.25 Å inwards.", "No run was made at a negative charge, since the search stops where PBEsol shows no level of the defect's own for more electrons, so such a state isn't ruled out."]}, "run_times": {"this_property": ["Our DFT code, r²SCAN DFPT permittivity and Born charges with their ground state (32 atoms, 24 k-points, further k-points of its own for the field's response): 26 s on 16 vCPUs (AMD EPYC).", "Our DFT code, RPA@r²SCAN dielectric matrix at one q-point with its ground state (32 atoms, 3 k-points, 1,660 empty bands, 150 eV screening cutoff): 60 s on 16 vCPUs (AMD EPYC).", "Our DFT code, DD-RSH-CAM single point (32 atoms, 12 k-points): 87 s on 16 vCPUs (AMD EPYC).", "Our DFT code, DD-RSH-CAM's screened stand-in single point with band energies (32 atoms, 12 k-points, bands at 3 k-points): 2.0 min on 16 vCPUs (AMD EPYC).", "Our DFT code, r²SCAN single point (32 atoms, 24 k-points): 22 s on 4 vCPUs (AMD EPYC).", "Our DFT code, HSE06 single point with band energies (32 atoms, 12 k-points, bands at 3 k-points): 1.8 min on 16 vCPUs (AMD EPYC).", "Our DFT code, r²SCAN single point with band energies (32 atoms, 48 k-points, bands at 4 k-points): 25 s on 16 vCPUs (AMD EPYC).", "Our DFT code, r²SCAN DFPT Γ-point phonons, permittivity and Born charges with their ground state (32 atoms, 24 k-points, further k-points of its own for the field's response): 81 s on 16 vCPUs (AMD EPYC).", "pydefect, finite-size charge corrections, 10 runs: 2 to 3 s each on 4 vCPUs, summing to 24 s.", "Its runs, timed or not, include those on the perfect crystal, and the semilocal search for the defect's structures."]}}